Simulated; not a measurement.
{"formula": "K3Sm2ErS6", "space_group": "C2/m", "property": "refractive index and optical absorption", "method": {"name": "r²SCAN+rVV10 by independent particles, moved to HSE06's gap, without excitons, local fields, phonons or spin–orbit coupling", "program": "our DFT code", "known_error": "We have no test with 4f electrons held in the core, and in our tests on 54 other crystals with direct gaps over 1.2 eV, it missed the refractive index measured below the gap by 3% on average."}, "notes": ["The 4f electrons of Sm and Er are held in the core, so every transition from or to them is missing, and the real crystal can absorb light below these onsets.", "The onsets share the error of HSE06's gap. In our tests on six semiconductors with 4f electrons in the core, HSE06's gap was narrower than the measured one, mostly an edge of absorption, by 0.35 eV on average and by up to 0.6.", "Coordinates of k are in the reciprocal axes of the conventional cell.", "The remaining notes are on the crystal's structure and ground state.", "Sm and Er are calculated as trivalent, with their 4f electrons held in the core, so those moments and levels are left out. Their PAW files are pslibrary's, regenerated with an added f projector that was set by agreement with VASP.", "Sm's empty 4f level may really lie below the conduction band, and narrow the gap.", "The gap in r²SCAN+rVV10 is usually too narrow, unless a real 4f level lies inside it."], "structure": {"cell": {"a": 7.043, "b": 12.201, "c": 7.644, "beta": 107.9}, "sites": [["K", "2a", 0, 0, 0], ["K", "4g", 0, 0.3322, 0], ["Sm", "4h", 0, 0.1665, 0.5], ["Er", "2d", 0, 0.5, 0.5], ["S", "4i", 0.2432, 0, 0.7064], ["S", "8j", 0.2316, 0.3371, 0.7062]], "relaxed_in": "r²SCAN+rVV10", "starting_structure": "a calculated one from the Alexandria database"}, "values": {"refractive_index_at_long_wavelengths": 2.17, "electronic_permittivity": 4.69, "refractive_index_at_589_nm": 2.27, "refractive_index_at_589_nm_by_polarisation": {"perpendicular to the ab plane": 2.17, "along b": 2.31, "along a": 2.31}, "birefringence_at_long_wavelengths": 0.11, "birefringence_at_589_nm": 0.139, "abbe_number": 15, "onset_of_direct_absorption_at_1_per_μm_eV": 3.78, "onset_above_band_gap_eV": 0.61, "onset_of_direct_absorption_at_10_per_μm_eV": 3.88, "direct_absorption_at_589_nm_per_μm": 0, "efficiency_of_an_ideal_solar_cell_0.5_μm_thick_by_direct_absorption_percent": 0.3}, "ground_state": {"method": "r²SCAN+rVV10", "program": "our DFT code", "energy_above_hull_meV_per_atom": 3, "magnetic_order_without_4f_moments": "none"}, "notes_on_the_results": {"notes": ["Every transition is moved up by 0.62 eV, which makes the least direct gap 3.56 eV, as in HSE06. The band gap in HSE06 is 3.17 eV, and without phonons nothing is absorbed between the two.", "The transition across r²SCAN+rVV10's least direct gap, at a point near k = (0, 0.89, 0), is forbidden or nearly so: its Kane energy 2|p|²/m is under 0.01 eV. The first transition at that point whose mean Kane energy is 1 eV or more lies 0.33 eV higher.", "The polarisations' onsets lie close together: their spread, from where one reaches 1 per μm to where all do, is 0.06 eV.", "Up to 11 eV, the mean ε₂, smoothed by 0.1 eV, has peaks of 7.1 at 4.5 eV, 7.9 at 7.1 eV and 7.4 at 8.2 eV.", "Sunlight (AM1.5G) offers 1.1 mA/cm² above the band gap of 3.17 eV, of which a film 500 nm thick on a mirror, with no reflection at its front, absorbs 0.1 by direct transitions. With only the radiative loss of a perfect absorber with that gap, a film's efficiency would be 0.3%. With so indirect a gap a real film also absorbs with a phonon's help, as silicon does, and could be far more efficient."]}, "run_times": {"this_property": ["Our DFT code, HSE06 single point with band energies (12 atoms, 36 k-points, bands at 4 k-points): 3.0 min on 16 vCPUs (Intel Xeon).", "Our DFT code, r²SCAN+rVV10 single point with independent-particle optics (12 atoms, 4×4×4 k-mesh, 120 bands, k·p interpolation between the k-points): 1.7 min on 4 vCPUs (Intel Xeon).", "Our DFT code, r²SCAN+rVV10 single point with independent-particle optics (12 atoms, 4×4×4 k-mesh, 1 k-point for the optics, 40 empty bands): 85 s on 4 vCPUs (Intel Xeon).", "Together these used 61 vCPU-minutes."]}}